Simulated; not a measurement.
{"material": "amorphous Si₆₈Y₂₄Sr₈ oxide", "family": "silicate glasses and oxynitrides", "design": {"base": "Si", "second": "Y", "second_percent": 24, "third": "Sr", "third_percent": 8, "fourth": null, "fourth_percent": 0, "nitrogen": 0}, "nominal_atomic_percent": {"O": 64.29, "Si": 24.29, "Sr": 2.86, "Y": 8.57}, "method": "One cell of this glass, which learned potentials quenched from the melt and DFT then relaxed. One cell's values scatter about the glass's. Springs kept the hot anions from pairing. So fast a quench leaves more disorder than a real glass has, and the composition may really crystallise or unmix. VASP then calculated the cells in r²SCAN+rVV10 at one k-point, without spin. A cell counts as relaxed if no force is over 0.15 eV/Å. A learned potential proposes how the ions follow a strain or a field, and directions in which it slides are pinned. That can leave one cell's modulus a fifth too high. The moduli are Voigt's averages, an upper bound. Neighbours are counted within 1.32 times the cation's usual distance to its three nearest anions, and their means are over the cations. The mean bond length averages each kind of bond's median. The formation energy is from the elements' crystals and molecules, whose runs had their own cutoff and k-meshes, with no correction. The electrons' responses are plain r²SCAN's. The spectrum is of independent electrons on a finer mesh, with the empty bands raised by HSE06's shift. Tauc's line is fitted where α is 30,000 to 200,000 per cm, and no gap is given where it ends well below the cells' lowest transitions. The index is at 633 nm, from ε∞ in a finite field, with that spectrum's dispersion.", "check_against_measurements": {"summary": "Against measurements on dense films and bulk glasses of oxides and oxynitrides, this method's mean error, and its root-mean-square error in a change, were: density 1% low and 5% (45 cases); Young's modulus 18% low and 21% (29 cases); index 1% high and 3% (34 cases); dielectric constant κ 3% low and 37% (76 cases); Tauc gap 13% low and 23% (31 cases, and 1 with no value). Over amorphous materials of all sorts, they were 1% high and 2% for 50 bond lengths, and 1% high and 13% for 53 coordination numbers. No formation energy or thermal conductivity was compared.", "properties": {"density": {"bar": "met", "least_change_taken_as_resolved": "12%"}, "Young's modulus": {"bar": "missed, with an error in a change of 21% (23% among films), against a bar of 11% and 64% for predicting no change", "least_change_taken_as_resolved": "26%"}, "refractive index": {"bar": "missed, with an error in a change of 4.1% among films, against a bar of 3.5% and 19% for predicting no change", "least_change_taken_as_resolved": "7%"}, "dielectric constant κ": {"bar": "missed, with an error in a change of 37% (45% among films), against a bar of 15% and 90% for predicting no change", "least_change_taken_as_resolved": "45%"}, "Tauc gap": {"bar": "missed, with an error in a change of 23%, against a bar of 9% and 39% for predicting no change", "least_change_taken_as_resolved": "26%"}, "mean bond length": {"bar": "missed, with an error in a change of 2.7% among films, against a bar of 2% and 22% for predicting no change", "least_change_taken_as_resolved": "4%"}, "mean coordination number": {"bar": "missed, with an error in a change of 13% (15% among films), against a bar of 10% and 69% for predicting no change", "least_change_taken_as_resolved": "17%"}}}, "atoms_in_the_cell": {"O": 65, "Si": 24, "Sr": 2, "Y": 10}, "density_g_per_cm3": 3.347, "youngs_modulus_gpa": 65.73, "mean_coordination": 4.639, "mean_bond_length_angstrom": 1.93, "formation_energy_ev_per_atom": -3.227, "static_dielectric_constant": 8.407, "refractive_index": 1.656, "tauc_gap_ev": 6.186, "bulk_modulus_gpa": 39.328, "shear_modulus_gpa": 26.907, "electronic_dielectric_constant": 2.697, "hse06_gap_between_levels_at_gamma_ev": 5.614, "failures": [], "structure_from_the_learned_potential": {"cubic_cell_side_angstrom": 11.159, "positions_angstrom": {"O": [[8.539, 10.661, 7.988], [0.823, 3.168, 1.231], [6.775, 9.492, 10.567], [0.324, 2.91, 9.514], [7.506, 6.382, 3.132], [0.227, 6.84, 8.337], [10.034, 0.013, 4.398], [5.346, 6.899, 9.96], [2.52, 3.912, 10.577], [4.836, 6.794, 6.181], [10.042, 8.729, 3.456], [1.878, 4.837, 8.186], [2.562, 10.612, 8.156], [2.337, 7.102, 6.783], [4.314, 8.82, 7.554], [4.549, 0.132, 6.565], [9.094, 6.014, 0.108], [2.891, 10.398, 2.527], [9.648, 4.978, 2.535], [9.123, 8.695, 0.619], [6.275, 9.204, 2.978], [5.995, 2.278, 8.176], [8.726, 7.428, 9.035], [8.676, 2.221, 6.553], [6.095, 5.041, 5.226], [8.864, 2.762, 9.105], [10.113, 0.964, 10.462], [7.585, 4.478, 7.737], [5.535, 0.621, 3.015], [9.674, 3.441, 0.3], [3.659, 8.683, 4.973], [2.651, 7.117, 9.379], [5.072, 0.01, 0.503], [5.974, 2.43, 5.508], [1.236, 1.15, 2.733], [2.464, 2.283, 8.427], [2.719, 1.732, 5.196], [7.99, 0.147, 2.614], [4.04, 9.097, 10.522], [7.878, 3.824, 4.016], [7.477, 4.366, 1.212], [9.186, 5.957, 5.114], [3.573, 4.336, 5.641], [10.14, 4.297, 7.294], [7.014, 10.699, 5.007], [0.669, 5.63, 0.106], [1.059, 9.653, 4.665], [5.199, 3.521, 3.278], [4.237, 6.517, 3.041], [3.415, 7.002, 0.668], [3.51, 1.69, 1.832], [10.645, 9.679, 9.071], [5.026, 4.954, 0.889], [5.188, 10.839, 9.001], [5.87, 2.364, 0.81], [0.787, 3.433, 3.852], [1.873, 0.302, 0.174], [2.605, 4.871, 1.894], [10.092, 9.228, 6.255], [11.047, 0.374, 7.324], [6.339, 4.156, 10.041], [4.988, 4.578, 7.718], [0.374, 8.309, 1.249], [9.959, 1.989, 2.718], [10.309, 10.668, 1.779]], "Si": [[1.578, 4.466, 0.635], [8.567, 5.33, 3.762], [4.821, 5.175, 6.199], [6.325, 3.579, 4.421], [1.777, 6.465, 8.181], [2.316, 0.487, 1.673], [3.946, 5.816, 1.645], [6.156, 3.898, 0.474], [10.622, 9.652, 4.724], [5.29, 10.126, 10.473], [9.044, 4.721, 1.05], [10.025, 2.543, 10.195], [8.849, 3.406, 7.606], [1.811, 3.547, 9.165], [10.219, 9.025, 1.815], [4.097, 10.403, 7.862], [6.7, 10.673, 3.444], [6.254, 3.827, 8.476], [10.087, 10.271, 7.598], [5.063, 1.206, 1.577], [9.542, 0.435, 2.88], [0.334, 2.529, 2.624], [3.925, 7.489, 10.327], [3.678, 7.925, 6.382]], "Sr": [[2.203, 8.129, 2.803], [11.048, 2.29, 5.82]], "Y": [[4.032, 2.344, 6.854], [7.36, 7.277, 10.642], [9.504, 6.41, 7.195], [7.016, 0.775, 6.731], [2.946, 10.814, 4.71], [10.713, 7.311, 10.472], [8.829, 10.369, 10.232], [5.944, 7.392, 4.039], [1.094, 0.428, 9.326], [3.083, 3.285, 3.711]]}}, "structure_relaxed_by_dft": {"cubic_cell_side_angstrom": 11.129, "positions_angstrom": {"O": [[8.502, 10.625, 7.984], [0.875, 3.147, 1.25], [6.728, 9.487, 10.498], [0.368, 2.898, 9.452], [7.444, 6.361, 3.05], [0.224, 6.81, 8.302], [9.975, 0.013, 4.384], [5.293, 6.877, 9.898], [2.556, 3.902, 10.556], [4.871, 6.789, 6.192], [9.967, 8.703, 3.445], [1.926, 4.824, 8.164], [2.516, 10.543, 8.033], [2.377, 7.093, 6.795], [4.373, 8.809, 7.576], [4.568, 0.142, 6.554], [9.023, 5.987, 0.066], [2.838, 10.324, 2.545], [9.644, 5.014, 2.507], [9.057, 8.649, 0.598], [6.234, 9.188, 2.876], [6.03, 2.253, 8.154], [8.696, 7.428, 8.958], [8.703, 2.2, 6.501], [6.091, 5.025, 5.2], [8.886, 2.788, 9.043], [10.106, 0.969, 10.411], [7.582, 4.463, 7.691], [5.451, 0.619, 3.067], [9.737, 3.461, 0.27], [3.67, 8.684, 4.995], [2.59, 7.123, 9.403], [5.043, 11.116, 0.575], [5.996, 2.409, 5.468], [1.158, 1.091, 2.728], [2.514, 2.256, 8.405], [2.696, 1.736, 5.201], [7.902, 0.218, 2.646], [3.998, 9.082, 10.513], [7.88, 3.834, 3.985], [7.52, 4.21, 1.228], [9.11, 6.027, 5.057], [3.573, 4.342, 5.623], [10.142, 4.314, 7.21], [6.945, 10.554, 5.003], [0.687, 5.62, 0.127], [1.027, 9.604, 4.671], [5.192, 3.501, 3.245], [4.244, 6.51, 3.092], [3.427, 6.993, 0.706], [3.439, 1.665, 1.86], [10.603, 9.621, 9.068], [5.112, 5.016, 0.92], [5.074, 10.89, 9.039], [5.776, 2.357, 0.796], [0.779, 3.407, 3.853], [1.852, 0.255, 0.173], [2.653, 4.85, 1.896], [10.022, 9.177, 6.244], [11.011, 0.336, 7.31], [6.346, 4.147, 10.025], [4.997, 4.543, 7.694], [0.345, 8.302, 1.24], [9.898, 2.005, 2.672], [10.18, 10.638, 1.747]], "Si": [[1.606, 4.455, 0.646], [8.531, 5.349, 3.71], [4.828, 5.17, 6.184], [6.328, 3.57, 4.385], [1.779, 6.45, 8.173], [2.264, 0.441, 1.685], [3.985, 5.817, 1.68], [6.159, 3.879, 0.491], [10.558, 9.619, 4.715], [5.238, 10.122, 10.473], [9.042, 4.703, 1.024], [10.038, 2.548, 10.137], [8.86, 3.41, 7.534], [1.861, 3.527, 9.137], [10.14, 8.992, 1.802], [4.081, 10.391, 7.845], [6.631, 10.636, 3.435], [6.273, 3.806, 8.46], [10.045, 10.209, 7.596], [5.001, 1.209, 1.616], [9.47, 0.459, 2.873], [0.316, 2.509, 2.619], [3.889, 7.475, 10.322], [3.717, 7.922, 6.403]], "Sr": [[2.136, 8.055, 2.842], [0.024, 2.286, 5.881]], "Y": [[4.062, 2.334, 6.826], [7.314, 7.266, 10.542], [9.485, 6.434, 7.138], [7.039, 0.76, 6.68], [2.918, 10.778, 4.719], [10.674, 7.291, 10.433], [8.79, 10.367, 10.239], [5.968, 7.431, 4.039], [1.106, 0.394, 9.289], [3.067, 3.298, 3.71]]}}, "run_times": ["melt and quench on the learned potential PET-MAD-S 1.6 (with VASP's single points, to correct its pressure), 6 runs (98 to 101 atoms): 3,985 to 6,358 s each on 4 vCPUs (AMD EPYC, Intel Xeon).", "r²SCAN+rVV10 relaxation in VASP, 6 runs (98 to 101 atoms): 457 to 1,000 s each on 16 vCPUs (AMD EPYC).", "r²SCAN response to a field in VASP, 4 runs (98 to 101 atoms): 1,630 to 2,625 s each on 16 vCPUs (AMD EPYC).", "r²SCAN+rVV10 force constants in VASP, 4 runs (98 to 101 atoms): 427 to 817 s each on 16 vCPUs (AMD EPYC, Intel Xeon).", "r²SCAN+rVV10 elastic constants in VASP, 6 runs (98 to 101 atoms): 769 to 1,389 s each on 16 vCPUs (AMD EPYC, Intel Xeon).", "HSE06 levels in VASP, 4 runs (98 to 101 atoms): 196 to 261 s each on 16 vCPUs (AMD EPYC, Intel Xeon).", "r²SCAN optical spectrum in VASP, 4 runs (98 to 101 atoms): 374 to 910 s each on 16 vCPUs (AMD EPYC, Intel Xeon)."]}